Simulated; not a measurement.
{"material": "amorphous Si₇₈H₂₂ at 2.140 g/cm³", "nominal_atomic_percent": {"H": 22.0, "Si": 78.0}, "how_its_cells_were_made": "Learned potentials (NEPs) cooled 6 melts of about 118 atoms (starting temperature 2000 to 2300 K) at 4.6 to 290 K/ps, at the stated density. Of several coolings of each, the amorphous one of lowest energy was annealed by the learned potential PET-MAD. The amorphous ones were 6 from NEP89. VASP, in r²SCAN+rVV10 without spin, then relaxed each glass's atoms at 0 K. Springs hindered gas molecules from forming while it was hot. The density is an input. So fast a quench leaves far more dangling bonds than a real film has, and the composition may really crystallise or unmix.", "cell": "Number 6 of 6. One cell's values scatter about the glass's.", "atoms_in_the_cell": {"H": 26, "Si": 92}, "structure": {"method": "A learned potential's quench, last relaxed in r²SCAN+rVV10 by our DFT code.", "cubic_cell_side_angstrom": 12.652, "positions_angstrom": {"H": [[10.17, 1.01, 10.34], [12.14, 1.89, 10.22], [12.38, 2.55, 7.74], [0.74, 1.37, 5.87], [2.74, 1.96, 7.23], [10.32, 1.4, 8.17], [1.21, 11.85, 9.2], [0.12, 1.65, 1.56], [2.69, 11.77, 11.03], [3.7, 10.19, 5.93], [1.15, 2.9, 4.07], [2.29, 0.54, 0.35], [3.04, 0.06, 3.47], [2.19, 9.81, 4.99], [3.35, 1.8, 2.06], [2.46, 3.64, 2.84], [10.01, 5.3, 5.79], [12.34, 3.6, 5.52], [5.51, 4.36, 3.05], [5.19, 1.73, 3.79], [11.58, 11.78, 9.18], [3.62, 4.15, 4.52], [12.48, 12.17, 7.13], [12.51, 6.93, 5.42], [3.54, 12.48, 6.68], [10.6, 7.86, 6.2]], "Si": [[9.37, 8.5, 11.87], [9.13, 0.85, 7.46], [3.95, 6.99, 11.92], [10.84, 5.79, 3.85], [11.36, 5.13, 10.86], [6.95, 10.57, 9.97], [9.37, 3.91, 1.5], [12.47, 5.61, 2.12], [7.63, 3.49, 4.84], [9.26, 4.15, 10.3], [6.82, 1.85, 1.09], [7.03, 7.47, 4.1], [5.24, 7.44, 2.5], [0.59, 9.08, 7.77], [5.4, 12.63, 0.84], [11.28, 7.43, 11.14], [9.76, 3.68, 3.78], [9.67, 0.15, 5.33], [3.58, 4.84, 7.57], [7.03, 6.05, 7.45], [3.84, 3.2, 11.94], [0.71, 1.69, 11.06], [0.78, 7.67, 1.84], [11.41, 4.41, 0.43], [8.52, 11.47, 8.5], [9.1, 1.89, 10.86], [3.63, 5.09, 0.6], [5.14, 10.98, 2.48], [1.94, 7.08, 10.78], [4.33, 8.44, 8.27], [5.0, 12.2, 6.89], [5.09, 6.29, 8.64], [0.99, 10.58, 4.6], [10.51, 10.77, 9.49], [1.56, 12.51, 3.42], [10.18, 9.63, 3.45], [2.94, 7.96, 2.81], [7.71, 5.49, 0.97], [8.25, 7.82, 1.12], [3.05, 10.08, 1.8], [1.13, 12.04, 10.68], [7.36, 4.9, 11.45], [5.95, 11.42, 4.7], [5.56, 5.26, 1.87], [12.46, 9.52, 2.9], [4.16, 5.27, 5.35], [8.4, 4.32, 8.18], [6.62, 1.98, 3.41], [5.74, 1.5, 8.14], [2.34, 3.09, 10.18], [7.77, 12.64, 3.99], [9.11, 1.65, 0.56], [12.34, 3.83, 6.99], [10.85, 1.57, 3.88], [9.02, 11.42, 2.44], [0.48, 1.63, 4.43], [0.87, 11.17, 1.63], [8.24, 7.89, 8.09], [4.22, 9.24, 12.54], [0.37, 2.7, 0.53], [0.52, 8.24, 12.24], [7.57, 2.51, 7.03], [6.69, 12.04, 11.68], [8.31, 9.85, 6.85], [8.71, 11.89, 0.22], [11.43, 8.62, 9.12], [9.25, 7.5, 3.21], [5.06, 10.63, 8.71], [6.12, 2.97, 11.75], [3.62, 2.63, 8.24], [0.96, 5.08, 9.98], [1.3, 5.35, 7.7], [1.72, 4.29, 1.72], [12.38, 10.83, 6.51], [6.56, 9.32, 5.41], [2.29, 8.8, 9.27], [7.6, 8.35, 10.3], [2.97, 7.29, 5.03], [10.36, 10.66, 11.8], [6.51, 5.52, 5.27], [3.52, 1.32, 0.66], [6.86, 1.3, 10.3], [10.21, 10.52, 5.61], [5.98, 6.63, 10.73], [6.18, 9.15, 1.23], [4.36, 8.86, 6.04], [10.38, 7.3, 7.58], [10.37, 5.02, 7.22], [10.75, 0.32, 1.82], [3.54, 10.34, 10.47], [0.07, 10.59, 12.16], [1.01, 7.25, 6.36]]}}, "density": {"method": "It's an input.", "g_per_cm3": 2.14}, "pressure": {"method": "The static pressure at that density, in r²SCAN+rVV10 by our DFT code.", "known_error": "It was within 1.5 GPa of VASP's in 19 films. It depends on the quench, and isn't a prediction of a deposited film's stress.", "gpa": 2.1}, "thermal_conductivity": {"method": "Calculated by the harmonic theory of Allen and Feldman, in r²SCAN+rVV10 without spin, by our plane-wave PAW DFT code. That relaxed the cell's atoms again at its volume, to 0.003 eV/Å, and found its force constants by perturbation theory, at 500 eV and the k-point (¼, ¼, ¼). They were interpolated to 4×4×4 wavevectors, with the long-ranged forces of the Born charges. A mode's diffusivity sums its couplings to the others by the heat flux, and we gave that sum's delta function a Gaussian's standard deviation of 1.1 meV, which is four spacings of the lower half of the modes. The modes have Bose–Einstein statistics, and the structure is frozen at every temperature. Anharmonicity, the long free paths of sound waves, any electrons' heat and a film's interfaces are left out.", "known_error": "It failed its check, and can read far too low. For 17 films of silicon nitride, silicon and carbon at room temperature, it gave a median 0.7 of the measured value, and 0.4 to 1.0 for eight in ten. It told them apart no better than one constant does. Hydrogenated silicon came out at a third of the measured value, and a bulk diamond-like carbon at under a tenth. Three carbon films read 0.8 to 1.5 at room temperature, and 0.4 to 0.9 at 100 K.", "at_300_k_w_per_m_k": 0.608, "along_x_y_and_z_at_300_k_w_per_m_k": [0.627, 0.608, 0.59], "by_temperature_w_per_m_k": {"100 K": 0.373, "150 K": 0.482, "200 K": 0.545, "250 K": 0.584, "300 K": 0.608, "400 K": 0.636, "500 K": 0.65, "600 K": 0.659}}, "dielectric_response": {"method": "Perturbation theory in r²SCAN+rVV10 by our DFT code, on a shifted 2×2×2 mesh, with the ions' part from the harmonic modes at Γ. One soft mode can dominate that part in a cell.", "known_error": "These weren't checked against measurements, and defect levels in a quenched cell's gap can inflate them. In 16 cells the electronic constant was a median 7% above that of a method in VASP, and the static one 11%.", "electronic_dielectric_constant": 14.4, "static_dielectric_constant": 16.8, "mean_born_charges_e": {"H": -0.58, "Si": 0.16}}, "run_times": ["r²SCAN+rVV10 relaxation, perturbation theory with a field and Allen–Feldman sums in our DFT code (118 atoms): 1,809 s on 16 vCPUs (AMD EPYC)."]}